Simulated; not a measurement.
{"formula": "Ni5Pt2Cu", "space_group": "I4/mmm", "property": "magnetocrystalline anisotropy and orbital moments", "method": {"name": "r²SCAN with spin–orbit coupling, in the projected form, by second variation, summed by tetrahedra, without the spins' canting", "program": "dft", "known_error": "On 20 ferromagnetic metals in our tests, given their measured structures and orders, it had the measured easy direction for 16 and the anisotropy constant within a factor of two for 10, but another order can reverse its sign. r²SCAN has no unique form for spins that can tilt. On 60 random magnets with small cells, in the DFT code but with smearing, older PAW data and coarser k-meshes, the spin–orbit part in its multicollinear form, which we trust less, differed from the projected form's by a median of 21%, and had the other sign for 6."}, "notes": ["With so heavy an element, second variation can be a third off a self-consistent result.", "The anisotropy is for 0 K, and includes the dipolar energy. We haven't tested the orbital moments against measurements.", "An element's sites are numbered as they come in the structure.", "The remaining notes are on the crystal's structure and ground state.", "r²SCAN can give a metal moments that are too large, or that the real one lacks, and can choose the wrong order."], "values": {"anisotropy_constant_MJ_per_m3": -0.85, "anisotropy_energy_meV_per_magnetic_atom": -0.1, "easy_plane_at_right_angles_to": "c", "direction_is_clear_of_the_k_point_error": true, "field_that_turns_it_out_of_the_plane_T": 4.1, "spin_magnetisation_T": 0.52, "orbital_moments_μB": {"spins along c": {"Ni1": 0.053, "Ni2": 0.047, "Pt": 0.079, "Cu": 0.006}, "spins along [110]": {"Ni1": 0.061, "Ni2": 0.025, "Pt": 0.113, "Cu": 0.006}}}, "structure": {"cell": {"a": 3.744, "c": 13.67}, "sites": [["Ni", "2a", 0, 0, 0], ["Ni", "8g", 0, 0.5, 0.1164], ["Pt", "4e", 0, 0, 0.2505], ["Cu", "2b", 0, 0, 0.5]], "relaxed_in": "r²SCAN", "starting_structure": "a calculated one from the Alexandria database"}, "ground_state": {"method": "r²SCAN", "program": "dft", "energy_above_hull_meV_per_atom": 96, "magnetic_order": "ferromagnetic"}, "notes_on_the_results": {"notes": ["Spin–orbit coupling is added to the collinear state by second variation. In r²SCAN the spin moments within atomic spheres are Ni1 0.72, Ni2 0.82, Pt 0.31, Cu 0.05 μB. The magnetic atoms are taken to be those of Ni1 and Ni2.", "The spins lie in the plane at right angles to c. Along c they cost 0.102 meV per magnetic atom more, so K = −0.85 MJ/m³, to within about 0.19 from the k-points and how they are summed.", "In meV per magnetic atom, the energy along [110] less that along c is made of −0.063 from spin–orbit coupling in second variation with smearing, −0.038 from removing the smearing and −0.001 from the dipolar fields between the atoms (without a sample's shape). Half the change in each element's spin–orbit energy is Ni +0.063, Pt +0.160, Cu −0.015. That splits what two elements cause together equally between them, and would add up to the first part if second order were exact. Here the shares add up to +0.209, which is far from it, so they are at best a rough guide to which element causes the anisotropy.", "Orbital moments are means over a site's atoms, projected on orthogonalised (Löwdin) atomic orbitals, in second variation, and positive where parallel to the atom's spin.", "As a magnet it has no easy axis, and so no magnetic hardness.", "The dipolar part is summed over the spin density of the run without spin–orbit coupling. It leaves out each atom's field on itself, taking an atom to be all the points that lie nearest to it.", "In its projected form, r²SCAN sees the spin density only along the direction that is being tested, so a tilt of the spins away from that direction has no exchange field. Symmetry lets the spins cant when they lie along some of these directions. The projected form leaves out the energy of that canting, which can exceed the whole anisotropy, and reverse its sign.", "By the DFT code's own check, second variation's spin–orbit part may be off even in sign, through terms of higher order in the coupling or too coarse a k-mesh.", "The finest k-mesh has 13,824 points. The directions' energies are summed on it by tetrahedra, which have no smearing but converge more slowly with the k-mesh. The density, the spin and orbital moments and the elements' shares have a Gaussian smearing of 0.1 eV. The PAW data and the cutoff, of 627 eV, are the defaults of the DFT code."]}, "run_times": {"this_property": ["r²SCAN single point (8 atoms, 512 k-points, spin-polarised): 18 s on 4 vCPUs (Intel Xeon).", "NumPy and SciPy, dipolar sum over the spin density: 3 s on 4 vCPUs (Intel Xeon).", "r²SCAN single point with force-theorem magnetic anisotropy, continued from the converged state, 3 runs (8 atoms, 512 k-points, spin-polarised): from 46 s to 5.2 min (13,824-point k-mesh for the non-self-consistent bands) on 4 vCPUs (Intel Xeon), summing to 8.3 min.", "Together these used 35 vCPU-minutes."]}}